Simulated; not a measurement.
{"formula": "Cu2Cl3", "space_group": "Cc", "property": "magnetic ground state among collinear orders", "method": {"name": "r²SCAN+U (U = 3 eV on Cu)", "program": "dft", "known_error": "It can choose the wrong order, or give one to a crystal that really has none, and on three antiferromagnets of divalent Cu in our tests, r²SCAN with a U made the strongest coupling 1.3 to 1.9 times the measured one. Its competing phases and elements may have used any of our builds. Put on one zero, their energies agreed within 0.13 meV per atom in nine of ten, but about one magnetic run in fifty ended in another state."}, "notes": ["The moments are spins alone, and a site's is that within a sphere whose radius is about 0.4 of its atom's shortest bond.", "A label such as Cu1 counts that element's sites, in the structure's order.", "In our tests on five chlorides and bromides, the gap in r²SCAN with a U was up to 1.5 eV too narrow."], "caution": "Some of these results are doubtful; see the notes after them.", "structure": {"cell": {"a": 6.285, "b": 11.275, "c": 6.438, "beta": 107.21}, "sites": [["Cu", "4a", 0, 0.0705, 0], ["Cu", "4a", 0.0592, 0.2761, 0.5045], ["Cl", "4a", 0.1536, 0.0848, 0.3637], ["Cl", "4a", 0.1503, 0.4139, 0.3057], ["Cl", "4a", 0.1755, 0.2383, 0.8656]], "relaxed_in": "r²SCAN+U (U = 3 eV on Cu)", "starting_structure": "a calculated one from the Alexandria database"}, "values": {"magnetic_order": "ferromagnetic", "kind_of_order_is_decided_in_this_method": true, "net_moment_μB_per_formula_unit": 1.0, "magnetisation_T": 0.11, "site_moments_μB": {"Cu1": 0.34, "Cu2": 0.33, "Cl1": 0.08, "Cl2": 0.1, "Cl3": 0.08}, "list_of_orders": [{"order": "parallel spins", "energy_meV_per_magnetic_atom": 0}, {"order": "spins opposed in none of the Cu1–Cu2 pairs at 3.27 Å, all of the Cu1–Cu1 pairs at 3.59 Å and none of the Cu2–Cu2 pairs at 3.82 Å", "energy_meV_per_magnetic_atom": 2.4}, {"order": "spins opposed in none of the Cu1–Cu2 pairs at 3.27 Å, half of the Cu1–Cu1 pairs at 3.59 Å and none of the Cu2–Cu2 pairs at 3.82 Å", "energy_meV_per_magnetic_atom": 2.9}, {"order": "spins opposed in all of the Cu1–Cu2 pairs at 3.27 Å, none of the Cu1–Cu1 pairs at 3.59 Å and all of the Cu2–Cu2 pairs at 3.82 Å", "energy_meV_per_magnetic_atom": 73}]}, "ground_state": {"method": "r²SCAN+U", "program": "dft", "energy_above_hull_meV_per_atom": 50}, "notes_on_the_results": {"notes": ["By their coarse meshes of k-points, the list's energies can be several meV off.", "The crystal's relaxation moved far from the starting structure.", "Another structure of this formula, one built by analogy with a form of Ag₂Cl₃, in space group P-1, lies 44 meV per atom below the crystal.", "This is the lowest state found from 16 collinear starts. The list's distances and energies, per Cu, are from rougher runs with fewer k-points, on the structure relaxed from parallel spins. With the full k-points, and relaxed only where that promised a gain, the best other state lies 2.4 meV per Cu higher. The list leaves out further states, from +4.0 up.", "The electrons with a U may settle in several states, and this is the lowest that a search found in this cell."]}}